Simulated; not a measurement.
{"formula": "TiHfCu", "space_group": "I4/mmm", "property": "random alloy", "of": {"alloy": "(Ti1-xHfx)2Cu", "x": 0.5}, "method": {"name": "r²SCAN on a special quasirandom cell of 63 atoms, at 0 K and without the entropy of mixing", "program": "The DFT code, and icet 4.0 for the arrangement", "known_error": "We have no test on such alloys, and in our tests on eight alloys of two metals, the mixing energy missed the measured or fitted one by 17 meV per atom on average, and by 48 in Cu–Au."}, "notes": ["Neither end member was found to have moments, and the cell was calculated without spin.", "The formation energy is relative to hcp Hf, ω-Ti (lower in r²SCAN than its usual form) and fcc Cu."], "structure": {"cell": {"a": 3.048, "c": 10.922}, "sites": [[{"Ti": 0.5, "Hf": 0.5}, "4e", 0, 0, 0.3415], ["Cu", "2a", 0, 0, 0]], "relaxed_in": "r²SCAN", "starting_structure": "one between the relaxed Ti2Cu and Hf2Cu, both begun in the structure of Ti2Cu, which is a calculated one from the Materials Project"}, "values": {"mixing_energy_meV_per_atom": 24.6, "interaction_parameter_eV_per_shared_site": 0.147, "formation_energy_eV_per_atom": -0.111, "density_g_per_cm3": 9.49, "volume_Å3_per_atom": 16.92, "volume_above_vegards_law_percent": 0.6}, "ground_state": {"method": "r²SCAN", "program": "dft", "energy_above_hull_meV_per_atom": 25}, "notes_on_the_results": {"notes": ["The mixing energy takes the end members on the cell's own k-points, and would be 24.4 meV per atom with them on their usual meshes. In our tests on small cells of metals, the k-points left errors of up to 4 meV per atom in the mixing energy.", "The structure is the supercell's average, in Ti2Cu's symmetry, and the atoms lie up to 0.27 Å from its sites. A learned potential took the relaxation's first steps, and DFT finished it.", "Another structure of this formula, one from OQMD in space group P4/nmm, lies 13 meV per atom below the crystal. That structure has a formation energy of −0.124 eV per atom and 16.8 Å³ per atom, and is listed with 6 atoms in its primitive cell. On its own mesh of k-points, that structure's gap is zero in r²SCAN."]}, "run_times": {"this_property": ["r²SCAN single point, 9 runs (3 atoms): from 3 s (243 k-points, spin-polarised) to 32 s (2,520 k-points) on 4 vCPUs (AMD EPYC), summing to 63 s.", "r²SCAN single point, 2 runs: 16 s (3 atoms, 2,520 k-points) and 7.5 min (63 atoms, 120 k-points) on 16 vCPUs (AMD EPYC).", "r²SCAN relaxation, 2 runs (3 atoms, 800 k-points): 8 s (6 steps) and 8 s (5 steps) on 4 vCPUs (AMD EPYC).", "r²SCAN relaxation, 3 runs (5 steps): from 9 s (3 atoms, 3,888 k-points) to 7.7 min (63 atoms, 48 k-points) on 16 vCPUs (AMD EPYC), summing to 8.0 min.", "r²SCAN single point with band energies, 2 runs (3 atoms): 5 s (800 k-points, bands at 346 k-points) and 8 s (1,125 k-points, bands at 387 k-points) on 4 vCPUs (AMD EPYC).", "The learned potential PET-MAD, first guess at the structure, which DFT may not use (3 atoms): 13 s on 4 vCPUs (AMD EPYC).", "The learned potential PET-MAD, relaxations of the shaken end members, with the choice of their supercell (63 atoms): 29 s on 4 vCPUs (Intel Xeon).", "icet and the learned potential PET-MAD, search for a special quasirandom structure, and its relaxation to start DFT from (63 atoms): 37 s on 4 vCPUs (AMD EPYC).", "Together these used 4.4 vCPU-hours.", "Its runs, timed or not, include those on its pure end members."]}}